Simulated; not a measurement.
{"formula": "CuP2Se", "space_group": "Pbca", "property": "point defect", "of": {"defect": "As on Se's site"}, "method": {"name": "r²SCAN+rVV10 supercell at one k-point, searched from several starting structures in PBEsol, corrected for its size, and set against HSE06's band edges", "program": "VASP 6.6.1, with our DFT code for the band edges and the permittivity, and pydefect 0.10.1 for the correction", "known_error": "Twenty-four acceptors' levels were 0.26 eV from measured ones on average, and mostly too deep; formation energies were 0.5 eV off for Schottky and Frenkel pairs, nearly all in halides, and a like calculation of neutral oxygen vacancies was 0.8 eV off."}, "notes": ["Charges from +1 to −1 were calculated, in a supercell of 128 atoms whose images lie 12.9 Å apart. There, at one mean-value k-point, away from Γ, VASP relaxed nine defect structures with PBEsol, and then, with r²SCAN+rVV10, the best at each charge that the defect held. A relaxation stops, often at its first step in the second functional, once it is predicted to gain under 4 meV more in the first or 8 meV in the second, and that gain is counted. One that runs out of steps may have up to 50 meV left. The size correction (after Kumagai and Oba) uses a static permittivity of 10.3 to 14.8 by axis.", "The remaining notes are on the crystal's structure and ground state.", "r²SCAN+rVV10 puts Cu's and Ag's filled d levels too high, so such a compound's gap is typically 0.6 to 1.1 eV too narrow, and can close."], "caution": "Some of these results are doubtful; see the notes after them.", "structure": {"cell": {"a": 5.596, "b": 6.492, "c": 16.638}, "sites": [["Cu", "8c", 0.1613, 0.0742, 0.1205], ["P", "8c", 0.1975, 0.7161, 0.4072], ["P", "8c", 0.1959, 0.52, 0.996], ["Se", "8c", 0.0095, 0.7447, 0.6807]], "relaxed_in": "r²SCAN+rVV10", "starting_structure": "a calculated one from the Materials Cloud three-dimensional crystals database, as copied in the data set Massive Atomic Diversity"}, "values": {"host_band_gap_eV": 1.46, "stable_charges": [0, -1], "transition_levels": [{"charges": "0/-1", "above_valence_band_eV": 0.71, "below_conduction_band_eV": 0.75}], "formation_energy_with_fermi_level_at_valence_band_top_eV": {"+1": 1.66, "0": 1.06, "-1": 1.77}, "formation_energy_with_fermi_level_in_mid_gap_eV": 1.04, "growth_for_these_energies": {"favours_the_defect": "most", "chemical_potentials_from_elements_at_0_K_eV": {"As": -0.07, "Se": -0.18}, "in_equilibrium_with": ["solid As₂Se₃ from the Materials Project", "solid CuP₂ from the Materials Project"]}, "unpaired_electrons": {"0": 1, "-1": 0}, "capture_of_a_carrier": {"charge_before": 0, "captures": "electron", "zero_phonon_line_eV": 0.75, "relaxation_energy_eV": 0.13, "mean_phonon_energy_meV": 19, "huang_rhys_factor": 7.1, "classical_barrier_to_nonradiative_capture_eV": 0.72, "emission_peak_if_radiative_eV": 0.62, "emission_width_at_300_K_eV": 0.2}}, "ground_state": {"method": "r²SCAN+rVV10", "program": "our DFT code", "energy_above_hull_meV_per_atom": 0, "magnetic_order": "none"}, "notes_on_the_results": {"notes": ["Aligned by the mean electrostatic potential, HSE06's valence-band top lies 0.44 eV below r²SCAN+rVV10's, and its conduction-band bottom 0.15 eV above r²SCAN+rVV10's, whose gap is 0.87 eV with the supercell's settings. Unless it is said below, a deep level stays put while those edges move, so its depth changes by that edge's shift.", "At a charge of −1, it has 1 P at 2.29 Å and 2 Cu at 2.40 Å, where Se had 1 P at 2.29 Å and 2 Cu at 2.40 to 2.45 Å. At a charge of 0, with one unpaired electron and 31% of the atoms' spin on one As, it has 1 P at 2.31 Å and 2 Cu at 2.36 to 2.42 Å, where Se had 1 P at 2.29 Å and 2 Cu at 2.40 to 2.45 Å.", "At a charge of 0 the defect can capture an electron from the conduction-band bottom, which frees 0.75 eV. The atoms then move, by 4.0 amu^½ Å in mass-weighted distance, and give 0.13 eV to phonons, so the emission peaks at 0.62 eV. By the forces that set off that motion, the phonons' mean energy is 19 meV, and so the Huang–Rhys factor is 7.1. That makes the band 0.12 eV wide at half its height in the cold, and 0.20 eV at 300 K. The two states' parabolas cross 0.72 eV up, which is the classical barrier to capture without light. Any error in HSE06's gap passes into these energies. Stiff modes rule the phonons' mean energy, so the Huang–Rhys factor is a lower bound. In our tests in GaN, this method's emission peaks were 0.15 to 0.9 eV too low.", "At a charge of +1, where it isn't stable, the last carriers may be the band's own, which only so small a cell holds near the defect. Only the nearest neighbours are listed, so longer bonds may be left out."]}, "run_times": {"this_property": ["Our DFT code, r²SCAN single point (32 atoms, 18 k-points): 38 s on 4 vCPUs (Intel Xeon).", "Our DFT code, r²SCAN single point (32 atoms, 72 k-points): 14 s on 16 vCPUs (AMD EPYC).", "Our DFT code, r²SCAN single point with band energies, 3 runs (32 atoms, 40 k-points): from 19 s (bands at 23 k-points) to 37 s (bands at 79 k-points) on 16 vCPUs (AMD EPYC), summing to 80 s.", "Our DFT code, HSE06 single point with band energies (32 atoms, 30 k-points, bands at 4 k-points): 69 min on 32 vCPUs (AMD EPYC).", "Our DFT code, r²SCAN single point with band energies (32 atoms, 36 k-points, bands at 4 k-points): 17 s on 16 vCPUs (AMD EPYC).", "Our DFT code, r²SCAN DFPT Γ-point phonons, permittivity and Born charges with their ground state (32 atoms, 40 k-points, further k-points of its own for the field's response): 4.0 min on 16 vCPUs (AMD EPYC).", "pydefect, finite-size charge corrections, 10 runs: 2 to 3 s each on 4 vCPUs (AMD EPYC), summing to 27 s.", "Its runs, timed or not, include those on the perfect crystal, and any on an element, but not those behind its hull of competing phases."]}}